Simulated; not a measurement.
{"material": "amorphous SiO₂/largely crystalline HfO₂ with an oxide layer of 50% B and 50% Y", "family": "dipole layers between amorphous silica and largely crystalline hafnia", "design": {"dopant": "B", "codopant": "Y", "share": 50}, "added_cations_1e14_per_cm2": {"B": 3.63, "Y": 3.63}, "method": "Learned potentials made this structure. NEP89 quenched the two films, and PET-MAD relaxed them, and then, with every mass set to 25 u, melted the middle of the stack at 5000 K, held it at 3200 K for 4.5 ps, cooled it to 1400 K in 9 ps and then to 100 K, and relaxed it. r²SCAN at 500 eV (PAW, Γ point, dipole correction) then relaxed it for up to 12 steps, towards 0.12 eV/Å. Atoms tagged 0 stayed where the potentials put them, and those tagged 2 moved as one body. The undoped stacks' and crystalline oxides' values were calculated beforehand in the DFT code, with the same PAW files. A threshold shift is the vacuum step of a blank, which is the same stack with a layer of HfO₂, less this stack's.", "check_against_measurements": "This method missed its check: for six elements, differences between mean shifts were 0.32 V off, where 0.25 was allowed and predicting no change gives 0.44. That supports a large change's direction, and not its size. The other quantities are unchecked. No measured shift was compared for B. Measured with Y alone, in other stacks: −0.14 V for 0.1 nm of its oxide, and −0.22 V for 0.7 nm (Zheng et al., IEEE Transactions on Electron Devices, 2022).", "limits": "There is no silicon channel, gate metal or fixed charge, and the layer was put at the interface by hand. The potentials have no explicit long-range electrostatics. PET-MAD's energies favour large dipoles more than r²SCAN's do, so it probably exaggerates differences between layers. The slab's free faces can set its gap. The melt's height is fixed by an assumed volume for each oxide, which the added thickness mostly repeats.", "note": "This is one small glass. Its step scatters from glass to glass by 0.6 to 1.2 V, depending on the layer, so only the mean of many is a prediction. A state's shares are as the DFT code divides it among the atoms, and another division would give other shares.", "zero_of_the_shifts": "The blank only adds HfO₂ to HfO₂, which should shift nothing, yet its vacuum step lies 0.26 ± 0.05 V from that of the stack with no layer, for an unknown cause. So the zero of these shifts is unsure by about that much, and those from the blank were mostly more negative than the measured ones. This layer's mean shift is negative from the blank and positive from the stack with no layer, so the calculation doesn't show which way it moves a threshold.", "threshold_shift_of_all_cells_V": {"mean": -0.194, "standard_error": 0.08, "cells": 128, "mean_from_the_stack_with_no_layer": 0.071}, "r2SCAN": {"vacuum_step_hafnia_less_silica_eV": -2.43, "slab_gap_eV": 3.869, "highest_filled_state_shares": {"O": 0.96, "Si": 0.03, "Hf": 0.0, "B": 0.0, "Y": 0.0}, "lowest_empty_state_shares": {"O": 0.4, "Si": 0.0, "Hf": 0.6, "B": 0.0, "Y": 0.0}, "threshold_shift_V": 0.79, "largest_force_left_eV_per_angstrom": 0.119, "dopants": {"B": {"effective_coordination_number": 2.71, "oxygen_bond_angstrom": 1.345, "share_of_its_oxygens_on_Si": 0.2, "share_of_its_oxygens_on_Hf": 0.3}, "Y": {"effective_coordination_number": 5.27, "oxygen_bond_angstrom": 2.258, "share_of_its_oxygens_on_Si": 0.55, "share_of_its_oxygens_on_Hf": 0.3}}, "Si_O_Si_bridges": 41, "oxygens_on_one_Si": 14, "O_O_bonds": 0}, "HSE06_on_that_structure": {"vacuum_step_hafnia_less_silica_eV": -2.562, "slab_gap_eV": 4.99}, "structure_from_the_learned_potentials": {"cell_angstrom": [10.5, 10.5, 29.0], "elements": "O O Si O Si O Si O O O O Si O Si O O Si O O O O O O Si O O O O Si O O O Si Si Si O O Si O O Si O Si O O Si Si O O Si O Si Si O Si Si O O O O O O O O O O O Si O O Si Si O O Hf Hf O O O Hf Hf O O O O Hf Hf O Hf O Hf Hf O O O O O O O Hf Hf O O O O O O O O O Hf Hf O O O Hf Hf O O Hf O Hf O O O O Hf O Hf Hf O Hf Hf O O O O O Hf O Hf O O O B Y O Y Y O O O O O O B O B O O Y O O B", "tags": "00001100111011010101000000110000100001011011001110101111010001100100101011122122111212212221211121221111211112211212122221222111222112221212122111111111111111111111", "positions_angstrom": [[2.664, 7.051, 7.495], [5.564, 3.476, 7.966], [6.219, 0.589, 6.996], [2.446, 10.055, 8.906], [8.761, 4.855, 16.698], [9.344, 7.964, 11.64], [6.163, 3.412, 6.465], [1.375, 8.033, 5.462], [8.535, 10.277, 12.033], [6.883, 6.45, 10.057], [2.566, 1.932, 13.075], [8.824, 4.387, 7.284], [8.794, 5.798, 15.451], [5.826, 2.73, 11.116], [7.292, 1.156, 8.108], [0.54, 6.131, 11.85], [5.41, 6.345, 5.972], [4.334, 7.194, 9.802], [6.736, 7.254, 5.663], [0.076, 10.12, 10.14], [0.376, 8.959, 7.713], [8.032, 5.595, 7.963], [9.531, 3.603, 8.524], [0.558, 3.048, 8.546], [3.46, 4.846, 8.544], [6.916, 9.828, 6.261], [7.939, 3.412, 16.687], [7.124, 3.286, 10.221], [0.179, 8.973, 6.115], [4.008, 6.889, 5.278], [3.392, 2.081, 8.566], [5.607, 4.732, 5.648], [1.171, 3.295, 15.414], [7.649, 8.38, 6.454], [3.836, 6.4, 8.422], [9.908, 4.815, 6.143], [5.872, 1.86, 5.999], [1.238, 1.115, 13.422], [5.21, 6.528, 7.571], [1.215, 7.932, 10.04], [9.686, 0.502, 11.14], [7.77, 8.082, 8.064], [5.683, 7.27, 10.774], [9.55, 6.655, 9.546], [9.162, 8.438, 5.816], [3.307, 0.58, 7.944], [8.043, 6.773, 8.987], [7.842, 8.126, 13.583], [0.522, 1.979, 14.651], [0.934, 4.253, 6.037], [10.296, 3.754, 16.215], [4.21, 3.451, 8.83], [7.406, 1.748, 9.639], [5.673, 2.921, 12.683], [1.044, 9.291, 9.154], [7.935, 8.766, 12.136], [0.987, 2.714, 5.416], [4.521, 3.398, 10.409], [1.383, 4.032, 7.567], [1.86, 5.415, 5.404], [4.829, 0.07, 7.692], [1.106, 3.193, 10.043], [8.903, 1.477, 10.152], [2.594, 0.757, 6.489], [7.766, 3.491, 6.484], [0.192, 1.266, 12.175], [0.278, 0.039, 5.608], [2.464, 6.873, 5.875], [6.565, 8.611, 11.216], [0.528, 1.597, 7.797], [10.476, 7.158, 10.759], [1.073, 1.298, 6.268], [4.968, 5.169, 18.3], [1.985, 5.326, 18.089], [8.58, 5.188, 19.659], [2.47, 8.71, 23.302], [1.0, 8.713, 21.908], [2.414, 0.259, 19.197], [8.971, 8.722, 21.701], [2.472, 1.708, 23.301], [8.626, 8.631, 19.625], [10.021, 8.542, 18.178], [4.83, 8.841, 18.057], [1.325, 10.462, 23.722], [2.069, 2.836, 16.684], [2.472, 5.206, 23.299], [10.388, 3.46, 22.186], [4.848, 3.475, 20.111], [7.725, 5.212, 23.285], [3.77, 6.959, 23.671], [5.134, 6.961, 22.196], [3.753, 1.777, 19.618], [3.768, 10.46, 23.676], [0.218, 10.299, 16.149], [7.498, 6.904, 19.83], [7.31, 8.71, 18.036], [8.971, 1.711, 21.703], [3.484, 4.942, 12.393], [1.003, 5.209, 21.903], [5.132, 10.461, 22.198], [3.49, 5.198, 19.614], [7.568, 3.367, 19.429], [4.849, 10.468, 20.067], [10.095, 3.49, 19.989], [3.717, 8.715, 21.715], [7.491, 5.453, 17.781], [10.064, 6.861, 20.082], [1.88, 4.236, 14.365], [5.144, 1.755, 18.059], [6.247, 8.712, 21.902], [5.136, 3.46, 22.195], [0.864, 3.582, 18.227], [9.876, 5.254, 18.008], [6.249, 1.709, 21.909], [10.332, 1.696, 18.07], [10.39, 6.961, 22.184], [3.472, 8.749, 19.531], [9.022, 6.964, 23.654], [6.579, 10.459, 23.72], [7.724, 8.712, 23.287], [8.975, 5.213, 21.7], [6.032, 7.049, 18.159], [1.324, 3.461, 23.722], [9.02, 10.464, 23.664], [3.721, 1.708, 21.715], [10.121, 10.426, 19.959], [0.715, 10.209, 18.158], [2.31, 6.998, 19.952], [7.726, 1.71, 23.291], [10.386, 10.464, 22.188], [3.769, 3.456, 23.671], [6.225, 10.395, 18.455], [8.796, 1.642, 19.524], [6.249, 5.212, 21.901], [6.58, 3.464, 23.716], [1.327, 6.958, 23.717], [4.798, 7.056, 19.949], [9.019, 3.462, 23.657], [0.89, 6.979, 18.533], [3.721, 5.207, 21.715], [6.157, 3.595, 17.836], [1.003, 1.712, 21.906], [6.581, 6.963, 23.715], [7.778, 1.037, 17.722], [8.967, 3.203, 13.45], [1.4, 4.104, 11.954], [0.291, 8.187, 14.976], [9.589, 6.856, 13.802], [9.122, 1.616, 16.023], [2.387, 3.287, 19.519], [5.22, 6.647, 12.19], [1.271, 10.104, 13.987], [4.723, 5.57, 14.228], [6.131, 1.182, 10.55], [2.025, 8.584, 18.018], [5.285, 5.523, 15.518], [7.551, 10.454, 19.974], [4.432, 5.778, 12.864], [9.677, 4.116, 12.94], [8.327, 2.301, 14.054], [4.08, 3.371, 14.003], [5.567, 6.619, 16.227], [5.373, 4.176, 15.933], [0.588, 9.475, 15.048]]}, "structure_after_r2SCAN": {"cell_angstrom": [10.5, 10.5, 29.0], "elements": "O O Si O Si O Si O O O O Si O Si O O Si O O O O O O Si O O O O Si O O O Si Si Si O O Si O O Si O Si O O Si Si O O Si O Si Si O Si Si O O O O O O O O O O O Si O O Si Si O O Hf Hf O O O Hf Hf O O O O Hf Hf O Hf O Hf Hf O O O O O O O Hf Hf O O O O O O O O O Hf Hf O O O Hf Hf O O Hf O Hf O O O O Hf O Hf Hf O Hf Hf O O O O O Hf O Hf O O O B Y O Y Y O O O O O O B O B O O Y O O B", "tags": "00001100111011010101000000110000100001011011001110101111010001100100101011122122111212212221211121221111211112211212122221222111222112221212122111111111111111111111", "positions_angstrom": [[2.664, 7.051, 7.495], [5.564, 3.476, 7.966], [6.219, 0.589, 6.996], [2.446, 10.055, 8.906], [8.438, 4.62, 16.572], [9.235, 7.899, 11.646], [6.163, 3.412, 6.465], [1.375, 8.033, 5.462], [8.471, 10.244, 11.941], [6.885, 6.459, 10.066], [2.567, 1.523, 13.248], [8.824, 4.387, 7.284], [8.493, 5.561, 15.327], [5.815, 2.688, 11.098], [7.292, 1.156, 8.108], [0.435, 6.109, 11.852], [5.41, 6.345, 5.972], [4.312, 7.201, 9.794], [6.736, 7.254, 5.663], [0.01, 10.069, 10.083], [0.376, 8.959, 7.713], [8.032, 5.595, 7.963], [9.531, 3.603, 8.524], [0.558, 3.048, 8.546], [3.46, 4.846, 8.544], [6.916, 9.828, 6.261], [7.666, 3.158, 16.578], [7.121, 3.272, 10.241], [0.179, 8.973, 6.115], [4.008, 6.889, 5.278], [3.392, 2.081, 8.566], [5.607, 4.732, 5.648], [0.962, 3.037, 15.355], [7.649, 8.38, 6.454], [3.836, 6.4, 8.422], [9.908, 4.815, 6.143], [5.872, 1.86, 5.999], [1.13, 0.86, 13.417], [5.21, 6.528, 7.571], [1.203, 7.936, 10.087], [9.653, 0.463, 11.084], [7.77, 8.082, 8.064], [5.638, 7.205, 10.782], [9.549, 6.675, 9.521], [9.162, 8.438, 5.816], [3.307, 0.58, 7.944], [8.033, 6.774, 8.977], [7.817, 8.198, 13.637], [0.34, 1.716, 14.601], [0.934, 4.253, 6.037], [10.052, 3.511, 16.095], [4.21, 3.451, 8.83], [7.405, 1.748, 9.629], [5.618, 2.84, 12.665], [1.05, 9.273, 9.145], [7.868, 8.751, 12.148], [0.987, 2.714, 5.416], [4.526, 3.378, 10.402], [1.383, 4.032, 7.567], [1.86, 5.415, 5.404], [4.829, 0.07, 7.692], [1.093, 3.156, 10.046], [8.907, 1.497, 10.14], [2.594, 0.757, 6.489], [7.766, 3.491, 6.484], [0.19, 1.183, 12.118], [0.278, 0.039, 5.608], [2.464, 6.873, 5.875], [6.453, 8.547, 11.318], [0.528, 1.597, 7.797], [10.428, 7.174, 10.762], [1.073, 1.298, 6.268], [4.638, 4.891, 18.193], [1.634, 5.068, 17.99], [8.219, 4.929, 19.532], [2.068, 8.442, 23.177], [0.598, 8.445, 21.784], [2.053, -0.004, 19.099], [8.569, 8.454, 21.576], [2.07, 1.44, 23.176], [8.262, 8.374, 19.496], [9.666, 8.292, 18.067], [4.472, 8.575, 17.951], [0.923, 10.194, 23.598], [1.79, 2.573, 16.67], [2.069, 4.938, 23.174], [9.986, 3.192, 22.061], [4.472, 3.206, 20.001], [7.323, 4.944, 23.161], [3.367, 6.691, 23.547], [4.732, 6.693, 22.071], [3.391, 1.524, 19.486], [3.366, 10.192, 23.552], [-0.061, 10.046, 16.052], [7.128, 6.64, 19.713], [6.957, 8.45, 17.924], [8.569, 1.443, 21.579], [3.296, 4.801, 12.286], [0.601, 4.941, 21.778], [4.73, 10.193, 22.074], [3.132, 4.932, 19.487], [7.203, 3.108, 19.304], [4.484, 10.213, 19.941], [9.72, 3.228, 19.876], [3.315, 8.447, 21.591], [7.157, 5.198, 17.653], [9.694, 6.59, 19.953], [1.702, 3.958, 14.302], [4.802, 1.505, 17.936], [5.844, 8.444, 21.778], [4.733, 3.192, 22.071], [0.508, 3.324, 18.129], [9.528, 4.982, 17.888], [5.847, 1.441, 21.784], [9.98, 1.44, 17.955], [9.988, 6.693, 22.06], [3.107, 8.504, 19.405], [8.62, 6.696, 23.529], [6.176, 10.191, 23.596], [7.322, 8.444, 23.163], [8.572, 4.945, 21.576], [5.677, 6.793, 18.066], [0.922, 3.193, 23.598], [8.618, 10.196, 23.54], [3.319, 1.44, 21.59], [9.738, 10.165, 19.844], [0.364, 9.953, 18.056], [1.941, 6.748, 19.835], [7.324, 1.442, 23.167], [9.984, 10.196, 22.064], [3.367, 3.188, 23.547], [5.876, 10.144, 18.321], [8.425, 1.384, 19.389], [5.847, 4.944, 21.777], [6.177, 3.196, 23.592], [0.925, 6.69, 23.592], [4.421, 6.781, 19.837], [8.617, 3.194, 23.532], [0.546, 6.724, 18.41], [3.318, 4.939, 21.591], [5.836, 3.329, 17.69], [0.6, 1.444, 21.782], [6.178, 6.695, 23.591], [7.443, 0.778, 17.583], [8.792, 3.139, 13.358], [1.197, 4.084, 11.934], [0.151, 7.886, 14.994], [9.387, 6.691, 13.753], [8.852, 1.385, 15.884], [2.021, 3.03, 19.43], [5.135, 6.426, 12.107], [0.975, 9.817, 13.891], [4.521, 5.393, 14.12], [6.136, 1.153, 10.523], [1.671, 8.334, 17.907], [5.026, 5.304, 15.407], [7.172, 10.207, 19.849], [4.279, 5.601, 12.754], [9.49, 4.089, 12.894], [8.192, 2.186, 13.92], [3.925, 3.155, 13.879], [5.275, 6.386, 16.144], [5.107, 3.949, 15.808], [0.357, 9.2, 14.988]]}, "run_times": ["melt and quench of 2 cells with the learned potential PET-MAD, 64 runs (164 atoms): 2,114 to 5,485 s each on 4 vCPUs (AMD EPYC, Intel Xeon).", "r²SCAN relaxation, 128 runs (164 atoms): 118 to 1,173 s each on 16 vCPUs (AMD EPYC, Intel Xeon).", "HSE06 single point, 4 runs (164 atoms): 602 to 1,145 s each on 16 vCPUs (Intel Xeon)."]}